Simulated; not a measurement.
{"material": "amorphous Si₈₅Ti₈Mg₇ oxynitride with 33% N", "family": "silicate, aluminate and oxynitride glasses", "design": {"Al": 0, "Mg": 7, "Sr": 0, "La": 0, "Y": 0, "Sc": 0, "Ta": 0, "Ti": 8, "nitrogen": 33}, "nominal_atomic_percent": {"Si": 32.0, "Ti": 3.01, "Mg": 2.63, "O": 41.78, "N": 20.58}, "method": "A learned potential (a NEP fitted to r²SCAN) cooled 16 melts of about 398 atoms from 4145 K at 7 K/ps in LAMMPS. Anions were kept from pairing in the melts, and any percentage of N in the name is of the anions. The densities and neighbours are the potential's, at 300 K, over the 16 that stayed amorphous. The mean coordination counts the anions around a cation, which lie within 2.7 Å of Mg, 2.1 Å of Si and 2.55 Å of Ti, or 0.1 Å more for nitrogen. The neighbours are counted in the same way. The rest are means over small cells, which the potential quenched faster. r²SCAN in the DFT code relaxed the atoms without spin, in a cell whose volume the potential had set, and HSE06 was run on the result. A gap lies between a cell's highest filled and lowest empty levels at Γ, so tail and defect states count. The formation energy is from the elements' crystals and O₂ and N₂ molecules, with no correction. The quench is many orders of magnitude faster than any real melt's, and the glass has no hydrogen or pores, so a deposited film may be denser or lighter. This composition may crystallise, unmix or lose nitrogen when it is really melted.", "check_against_measurements": {"summary": "This method's density was compared with 56 measurements on bulk silicate, aluminate and oxynitride glasses, of which 23 were new after the potential's last refit. It was 4% low on average and 11% low at worst, in the only glass with Ta, and a change between two glasses was off by 3.7% (root mean square). Only one glass had Ti, and every one with nitrogen also had Mg, Sr, Sc, Y or La. The number density is the same quantity over the known mean mass, so it has the same errors. No deposited film was compared, and nor was any gap, formation energy or coordination number.", "properties": {"density": {"bar": "met", "least_change_taken_as_resolved": "8%"}, "number density": {"bar": "met", "least_change_taken_as_resolved": "8%"}}}, "density_g_per_cm3": {"mean": 2.669, "standard_error": 0.01}, "atoms_per_nm3": {"mean": 77.882, "standard_error": 0.292}, "mean_coordination": {"mean": 4.105, "standard_error": 0.004}, "formation_energy_ev_per_atom": {"mean": -2.228, "standard_error": 0.005}, "r2scan_gap_ev": {"mean": 2.38, "standard_error": 0.15}, "hse06_gap_ev": {"mean": 3.532, "standard_error": 0.158}, "each_glass_density_g_per_cm3": [2.651, 2.671, 2.66, 2.624, 2.684, 2.615, 2.687, 2.699, 2.652, 2.709, 2.604, 2.755, 2.621, 2.697, 2.687, 2.68], "neighbours": {"Mg": {"O": {"number": 3.214, "distance_angstrom": 2.116}, "N": {"number": 1.327, "distance_angstrom": 2.174}}, "Si": {"O": {"number": 2.346, "distance_angstrom": 1.639}, "N": {"number": 1.654, "distance_angstrom": 1.733}}, "Ti": {"O": {"number": 2.719, "distance_angstrom": 1.955}, "N": {"number": 2.115, "distance_angstrom": 2.022}}}, "small_cells": {"asked": 6, "relaxed": 6, "with_hse06": 6, "whose_relaxation_ended_early": 0, "with_crystalline_order": 0}, "run_times": ["a learned potential's quench at 7 K/ps in LAMMPS, 4 melts to a run, 4 runs (398 to 399 atoms): 6,511 to 6,558 s each on 4 vCPUs (Intel Xeon).", "a learned potential's quench of 6 small cells in LAMMPS (77 atoms): 282 s on 4 vCPUs (Intel Xeon).", "r²SCAN relaxation, 6 runs (77 to 80 atoms): 29 to 76 s each on 16 vCPUs (AMD EPYC, Intel Xeon).", "r²SCAN single point, 6 runs (77 to 80 atoms): 6 to 13 s each on 16 vCPUs (AMD EPYC, Intel Xeon).", "HSE06 single point, 6 runs (77 to 80 atoms): 12 to 34 s each on 16 vCPUs (AMD EPYC, Intel Xeon)."]}